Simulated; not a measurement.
{"formula": "CdPdF6", "space_group": "R-3", "property": "spin–orbit splittings at the band edges", "method": {"name": "r²SCAN with spin–orbit coupling", "program": "dft", "known_error": "In our tests on 11 semiconductors with no atom heavier than tellurium, r²SCAN's split-off energies were typically 5% under the measured ones (in Carrier and Wei, arXiv:cond-mat/0403409), while its gaps are usually too narrow, and its spin splittings have had only one test against measurement (Sakano et al., arXiv:1205.3005)."}, "notes": ["The bands, and so the gap, were made self-consistent with spin–orbit coupling, with no atom moved.", "The crystal has an inversion, which with time reversal keeps every level twofold, so no band's spins are split.", "Coordinates of k are in the reciprocal axes of the conventional cell.", "The remaining notes are on the crystal's structure and ground state.", "In our tests on compounds of Rh, Ir, Pd, Pt or Au with oxygen or a halogen, the gap in r²SCAN was typically 30 to 50% narrower than HSE06's, which may itself be too wide."], "values": {"r²SCAN_gap_without_the_coupling_eV": 2.37, "r²SCAN_gap_with_the_coupling_eV": 2.36, "valence_top_at": "zone-boundary point k = (0, 0.5, 1)", "conduction_bottom_at": "zone-boundary point k = (0, 0.5, 1)", "valence_spin_splitting_meV": 0, "valence_spin_splitting_coefficient_α_eV_Å": 0, "conduction_spin_splitting_meV": 0, "conduction_spin_splitting_coefficient_α_eV_Å": 0}, "structure": {"cell": {"a": 5.085, "c": 14.476}, "sites": [["Cd", "3a", 0, 0, 0], ["Pd", "3b", 0, 0, 0.5], ["F", "18f", 0.0217, 0.3673, 0.0892]], "relaxed_in": "r²SCAN", "starting_structure": "a calculated one from the Materials Project"}, "ground_state": {"method": "r²SCAN", "program": "dft", "energy_above_hull_meV_per_atom": 0, "magnetic_order": "none"}, "notes_on_the_results": {"notes": ["Without the coupling, neither edge is a threefold level that lies clear of the other bands, so no split-off energy is given."]}, "run_times": {"this_property": ["r²SCAN+SOC single point with band energies (8 atoms, 98 k-points, with a search for the band edges over many further k-points): 7 s on 16 vCPUs (AMD EPYC)."]}}